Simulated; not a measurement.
{"fragment": "Al(CH3)F2", "formula": "AlCH3F2", "face": "Rh(111)", "about": "Part of a network of reactions for the thermal atomic layer deposition of Rh on itself. The slab was cut from the crystal at rev-vdW-DF2's lattice (a = 3.811 Å), and is 6.6 Å thick, with its lowest 50% of atoms held. In rev-vdW-DF2's tests of this slab with Cl, CO and an adatom, a finer k-mesh than the energies' moved an energy of adsorption by up to 0.01 eV (0.6%), a wider cell (where the site was the same) by 0.04 eV (2.1%), and more held layers by 0.06 eV (3.0%), where the percentages are of those energies' mean size. The clean slab has no moment in rev-vdW-DF2, but r²SCAN+rVV10 has a magnetic state that is 3 meV an atom lower, which isn't used.", "method": "Plane-wave PAW DFT. rev-vdW-DF2 made the structures and vibrations, from starts that learned potentials proposed, and r²SCAN+rVV10, optB88-vdW and RPBE are single points on those structures. optB88-vdW is close kin to rev-vdW-DF2, so their agreement shows little, and RPBE has no dispersion, so it binds large fragments too weakly. A star marks what is adsorbed. Each fragment is alone in its cell on a clean face, where a film that grows is crowded and rough. Energies are electronic, with no zero-point energy unless they say so. The slab is Rh64, with its lowest 32 atoms held, in a cell of 1.01 nm² by 25 Å, with a dipole correction. Its k-mesh is 2×2 shifted for structures and 3×3 shifted for energies, which are extrapolated from a Gaussian smearing of 0.2 eV. Each energy had a search for lower electronic states. rev-vdW-DF2's also tested for a magnet, and the other methods have spin only where it found one. Free molecules and solids were relaxed in rev-vdW-DF2 too, in cells and meshes of their own, and each method has one cutoff for them and the slab. Atoms count as bonded within 1.22 times the sum of their covalent radii plus 0.1 Å, and hollows of different stacking aren't told apart. Wavenumbers are with the slab held still, so by the reduced mass the stretch of a bond to one of its atoms is too low, by up to about half where that atom is much the lighter.", "search": "The learned potential PET-MAD relaxed 112 starts, which were made by docking it at random sites. It then tried 64 changes to the lowest. Another learned potential relaxed 144 more starts. DFT relaxed 5 of the proposed structures.", "known_errors": ["Against 9 binding energies of H, O and small molecules on Ru, Rh and Ir, derived from measurements, the mean absolute error was 0.33 eV (29% of the mean size) in rev-vdW-DF2, 0.49 (43%) in r²SCAN+rVV10, 0.33 (29%) in optB88-vdW and 0.29 (25%) in RPBE. In rev-vdW-DF2, all of them were too strong. RPBE's error is mostly that of NH₃ and two alkanes, which it binds too weakly or not at all. In rev-vdW-DF2, 7 differences between them of over 0.2 eV (0.61 on average) were 25% off, and 100% had the right sign. So rev-vdW-DF2 missed our pass mark (0.2 eV and 25%, with differences under 50% off and 85% right in sign). Trends between faces are barely tested. No measured case had a halogen, a precursor or a large ligand, or was on Mo or a compound.", "In all 26 whole reactions that were checked against tabulated enthalpies (of metal halides, carbonyls and RuO₄), all four methods put the way from the gaseous precursor to the film too far uphill, by a mean 1.6 to 1.9 eV a molecule (47% to 57% of the mean size). Their spread doesn't show this error, and how it's shared among the steps is unknown.", "A random 75 early fragments were searched again, about three times as hard and from another seed. In rev-vdW-DF2 that found a state over 0.1 eV lower (3% of a mean formation energy) in 6 of them, by at most 0.8 eV. The larger ones among them had had about 50 to 65 starts on PET-MAD, where later ones have 112."], "first_starts_that_became_something_else_on_PET-MAD": {"AlF2* + CH3*": 35}, "adsorption_energy_eV": {"reaction": "Al(CH3)F2(g) → Al(CH3)F2*", "rev-vdW-DF2": -1.18, "r²SCAN+rVV10": -1.61, "optB88-vdW": -1.25, "RPBE": -0.37, "range": "1.24 eV, 112% of their mean size (0.43 eV without RPBE)", "signs": "agree"}, "formation_energy_eV": {"reaction": "Al(solid) + CH4(g) + 2 HF(g) → Al(CH3)F2* + 1.5 H2(g)", "rev-vdW-DF2": -3.24, "r²SCAN+rVV10": -3.63, "optB88-vdW": -3.6, "RPBE": -2.25, "range": "1.38 eV, 43% of their mean size (0.39 eV without RPBE)", "signs": "agree"}, "desorption": {"about": "Whole, by detailed balance with an ideal gas, assuming that every collision sticks with no barrier, on 15 sites a nm². It may react sooner. The adsorbate's atoms vibrate harmonically on a rigid slab, with imaginary modes and those under 50 cm⁻¹ raised to that, which understates the entropy of what is loosely bound.", "°C": [200, 300, 400], "rev-vdW-DF2_zero_point_change_on_adsorbing_eV": 0.01, "free_energy_of_adsorption_at_10_Pa_eV": {"rev-vdW-DF2": [0.07, 0.33, 0.57], "r²SCAN+rVV10": [-0.35, -0.1, 0.15], "optB88-vdW": [0.01, 0.26, 0.51]}, "log10_rate_constant_per_s": {"rev-vdW-DF2": [4.8, 6.8, 8.2], "r²SCAN+rVV10": [0.2, 3.1, 5.0], "optB88-vdW": [4.0, 6.2, 7.7], "range": [4.6, 3.7, 3.2]}, "unbound_at_this_structure_or_too_weakly_bound_for_a_rate_in": ["RPBE"]}, "in_rev-vdW-DF2": {"bonded": "Al to 3 Rh; F to 1 Rh (×2)", "bonds_to_the_slab_Å": {"Al1–Rh(s)": [2.57, 2.93, 2.94], "F6–Rh(s)": [2.29], "F7–Rh(s)": [2.3]}, "own_bonds_Å": {"Al1–C2": 1.96, "C2–H3": 1.1, "C2–H4": 1.1, "C2–H5": 1.1, "Al1–F6": 1.74, "Al1–F7": 1.74}, "bader_charge_e": 0.02, "bader_charges_e": {"Al1": 2.34, "C2": -0.7, "H3": 0.01, "H4": 0.01, "H5": 0.01, "F6": -0.83, "F7": -0.83}, "work_function_eV": {"clean": 5.43, "with_it": 5.52}, "d_band_centre_of_the_bonded_atoms_when_clean_eV": -1.77, "largest_move_of_a_slab_atom_Å": 0.06, "wavenumbers_cm-1": "49 69 76 78 99 136 169 204 209 286 532 622 645 674 688 1153 1386 1400 2932 3014 3031", "structure_Å": "Al1 0.00 0.00 2.32; C2 -1.22 -0.71 3.68; H3 -1.32 -1.80 3.59; H4 -2.22 -0.26 3.59; H5 -0.82 -0.47 4.68; F6 1.62 -0.63 2.34; F7 0.25 1.72 2.34; Rh(s) -0.99 -0.57 0.02; Rh(s) 1.76 -0.58 0.05; Rh(s) 0.38 1.81 0.04"}, "doubts": ["Some of these results are doubtful; see the notes after them."], "notes_on_the_results": {"doubts": ["In DFT 4 of its 5 starts didn't stay whole, and the lowest of those became AlF2* + CH3*, so this minimum may be a high and short-lived one, whose energy is no guide to how strongly the face binds it."]}, "run_times": ["a search for a fragment's poses with the learned potential PET-MAD (71 atoms): 465 s on 16 vCPUs (AMD EPYC).", "relaxations with a learned potential, and not DFT (71 atoms): 21 s on one shared H100.", "rev-vdW-DF2 relaxation of a slab, 6 runs (64 to 71 atoms): 27 to 195 s each on 16 vCPUs (AMD EPYC, Intel Xeon).", "rev-vdW-DF2 single point on a slab, with a search for lower electronic states, 3 runs (64 to 71 atoms): 18 to 1,045 s each on 16 vCPUs (AMD EPYC, Intel Xeon).", "r²SCAN+rVV10 single point on a slab, with a search for lower electronic states, 2 runs (64 to 71 atoms): 101 to 206 s each on 16 vCPUs (AMD EPYC, Intel Xeon).", "optB88-vdW single point on a slab, with a search for lower electronic states, 2 runs (64 to 71 atoms): 40 to 63 s each on 16 vCPUs (AMD EPYC).", "RPBE single point on a slab, with a search for lower electronic states, 2 runs (64 to 71 atoms): 29 to 91 s each on 16 vCPUs (AMD EPYC, Intel Xeon).", "rev-vdW-DF2 force constants of an adsorbate by finite differences in the DFT code, 2 runs (71 atoms): 338 to 535 s each on 16 vCPUs (AMD EPYC, Intel Xeon)."]}